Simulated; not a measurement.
{"formula": "VRh2Ir", "space_group": "Amm2", "property": "Mössbauer parameters", "of": {"nucleus": "193Ir"}, "method": {"name": "r²SCAN", "program": "dft", "known_error": "These runs use's own PAW data, which differ from the ground state's."}, "notes": ["Spin–orbit coupling is left out, which can move the gradients at and beside Ir. In our tests it moved some heavy elements' by next to nothing, and Bi's in Bi₂Se₃ by over half."], "structure": {"cell": {"a": 4.298, "b": 5.402, "c": 9.326}, "sites": [["V", "2a", 0, 0, 0], ["V", "2b", 0.5, 0, 0.3316], ["Rh", "2a", 0, 0, 0.4982], ["Rh", "2b", 0.5, 0, 0.8326], ["Rh", "4d", 0, 0.249, 0.2503], ["Ir", "4e", 0.5, 0.2492, 0.0823]], "relaxed_in": "r²SCAN", "starting_structure": "a calculated one from the Open Quantum Materials Database"}, "values": {"sites": {"Ir": {"isomer_shift_mm_per_s": 1.07, "quadrupole_splitting_mm_per_s": 1.19, "Vzz_1e21_V_per_m2": 7.59, "asymmetry": 0.3, "Vzz_axis": "at 81° to its shortest bond (to V)"}}}, "ground_state": {"method": "r²SCAN", "program": "dft", "energy_above_hull_meV_per_atom": 0, "magnetic_order": "none"}, "notes_on_the_results": {"notes": ["The parameters are for atoms at rest. Velocities are for the γ ray of 73 keV. The splitting has the sign of eQVzz, for the ground level's tabulated quadrupole moment Q of +751 mb (Stone, IAEA, INDC(NDS)-0833, 2021).", "By Löwdin's projections in the DFT code, Ir's d orbitals hold 7.88 electrons, and dxy + dx²−y² − (dxz + dyz)/2 − dz² is −0.01, with z along the axis of Vzz. These counts move charge from anions to cations, so they compare only between sites with like neighbours, and to about 0.03 electron. A positive imbalance makes Vzz more positive, but uneven p orbitals, which aren't counted, often outweigh it.", "The isomer shift is against Ir metal, from the density at the nucleus by a straight line that is fitted to the measured shifts of 7 sites. So few sites make the known error itself unsure, and five of them are complex ions, which we calculated in salts of our own choice."]}, "run_times": {"this_property": ["r²SCAN single point with electric field gradients (8 atoms, 3,510 k-points): 2.1 min on 4 vCPUs (Intel Xeon).", "r²SCAN single point with electric field gradients on a coarser k-mesh as a check (8 atoms, 1,872 k-points): 3.4 min on 4 vCPUs (Intel Xeon).", "r²SCAN single point (8 atoms, 864 k-points): 57 s on 4 vCPUs (AMD EPYC).", "Together these used 26 vCPU-minutes."]}}